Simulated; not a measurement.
{"material": "amorphous In₇₂Zn₂₈ oxide", "nominal_atomic_percent": {"In": 30.51, "O": 57.63, "Zn": 11.86}, "how_its_cells_were_made": "The learned potential PET-MAD-S 1.6 cooled 6 melts of about 98 atoms (starting temperature 3100 to 3700 K) at 69 to 250 K/ps, with its pressure corrected to DFT's, to 45% of their starting temperature, and then to 300 K in a few ps. VASP, in r²SCAN+rVV10 without spin, then relaxed each glass's atoms and volume at 0 K. Springs kept the hot anions from pairing. So fast a quench leaves more disorder than a real glass has, and the composition may really crystallise or unmix.", "cell": "Number 2 of 6. One cell's values scatter about the glass's.", "atoms_in_the_cell": {"In": 30, "O": 57, "Zn": 12}, "structure": {"method": "A learned potential's quench, last relaxed in r²SCAN+rVV10 by our DFT code.", "cubic_cell_side_angstrom": 10.875, "positions_angstrom": {"In": [[4.05, 1.88, 9.62], [1.83, 10.5, 9.57], [10.05, 10.53, 7.23], [0.81, 0.38, 4.5], [1.75, 4.7, 8.87], [3.75, 10.85, 6.19], [4.13, 3.36, 6.6], [9.53, 3.13, 2.67], [7.71, 7.8, 7.88], [8.88, 10.2, 3.1], [0.57, 8.36, 1.42], [6.85, 1.22, 0.57], [4.29, 5.1, 3.83], [9.91, 2.68, 9.74], [7.05, 0.99, 8.18], [6.75, 10.31, 5.26], [3.63, 7.58, 1.44], [6.51, 4.31, 8.67], [1.07, 1.12, 1.33], [1.12, 4.73, 1.38], [6.76, 4.91, 0.95], [9.93, 7.81, 5.33], [4.21, 6.95, 9.32], [2.57, 8.18, 4.48], [4.04, 10.63, 2.4], [1.15, 4.83, 5.05], [9.63, 5.09, 7.75], [6.38, 2.42, 3.4], [9.27, 9.97, 10.43], [9.2, 2.41, 5.81]], "O": [[7.58, 6.78, 1.4], [7.68, 8.52, 5.97], [2.25, 4.26, 3.17], [0.59, 4.39, 7.03], [10.81, 2.79, 0.89], [2.81, 0.83, 0.15], [1.99, 9.9, 5.5], [4.7, 6.14, 0.29], [5.85, 5.96, 5.06], [2.02, 6.72, 8.69], [8.59, 9.67, 8.54], [7.88, 3.46, 4.54], [0.72, 9.31, 8.17], [5.51, 3.3, 10.39], [2.88, 3.09, 8.3], [2.32, 1.0, 3.01], [5.81, 2.65, 7.62], [2.75, 1.88, 5.77], [6.03, 7.99, 9.01], [4.8, 3.09, 4.57], [10.62, 3.37, 4.41], [7.59, 5.63, 7.36], [5.7, 0.51, 9.78], [2.4, 4.01, 10.82], [9.83, 7.18, 7.49], [10.06, 9.85, 5.15], [3.1, 0.5, 8.14], [4.77, 10.53, 4.4], [5.29, 4.26, 2.22], [0.36, 10.21, 0.33], [8.71, 6.33, 4.56], [4.73, 5.34, 8.06], [10.39, 0.84, 2.86], [8.39, 1.25, 9.98], [9.97, 8.38, 2.83], [7.94, 10.21, 1.1], [10.05, 7.81, 10.6], [7.12, 8.97, 3.44], [8.25, 0.68, 6.57], [9.99, 5.19, 1.81], [2.32, 9.12, 2.46], [0.91, 6.91, 4.86], [3.72, 8.11, 6.32], [8.84, 3.14, 7.84], [3.19, 5.04, 5.7], [7.71, 2.95, 1.69], [5.33, 1.32, 1.94], [3.36, 8.91, 9.38], [1.74, 6.72, 1.0], [4.94, 9.15, 1.19], [10.61, 4.76, 9.66], [7.67, 0.82, 3.94], [5.66, 10.53, 7.11], [7.92, 4.87, 10.12], [0.08, 1.29, 6.23], [3.93, 7.07, 3.4], [0.29, 1.17, 8.95]], "Zn": [[5.1, 9.72, 8.95], [0.22, 7.57, 8.98], [7.5, 5.04, 5.47], [4.54, 6.42, 6.45], [4.12, 4.23, 0.63], [3.02, 2.52, 3.9], [6.72, 8.56, 1.54], [2.35, 8.43, 7.55], [9.34, 6.0, 0.01], [9.02, 6.66, 2.7], [1.53, 1.86, 7.44], [6.87, 7.45, 4.49]]}}, "density": {"method": "The volume that VASP's r²SCAN+rVV10 gave after the learned potential's quench.", "known_error": "It was 4% from the measured density (root mean square) in 45 oxide glasses and dense films.", "g_per_cm3": 6.64}, "thermal_conductivity": {"method": "Calculated by the harmonic theory of Allen and Feldman, in r²SCAN+rVV10 without spin, by our plane-wave PAW DFT code. That relaxed the cell's atoms again at its volume, to 0.003 eV/Å, and found its force constants by perturbation theory, at 500 eV and Γ. They were interpolated to 4×4×4 wavevectors, with the long-ranged forces of the Born charges. A mode's diffusivity sums its couplings to the others by the heat flux, and we gave that sum's delta function a Gaussian's standard deviation of 0.96 meV, which is four spacings of the lower half of the modes. The modes have Bose–Einstein statistics, and the structure is frozen at every temperature. Anharmonicity, the long free paths of sound waves, any electrons' heat and a film's interfaces are left out.", "known_error": "It usually reads low, and it failed its check on films. For about 55 bulk oxide glasses at room temperature, it gave a median 0.8 of the measured value, and 0.65 to 1.1 for eight in ten. About a quarter of those were measured as diffusivities, which we multiplied by our own heat capacities. For 19 oxide and nitride films the median was 0.8 too, but that range was 0.5 to 1.6, and it predicted the changes between one laboratory's films no better than assuming none. In–Zn and In–Ga–Zn oxides read 0.45 to 0.75, and no oxide of Hf or Zr could be checked. Other temperatures are nearly unchecked, and the cold values can be much lower still, as Si₃N₄'s was at 100 K.", "at_300_k_w_per_m_k": 0.787, "along_x_y_and_z_at_300_k_w_per_m_k": [0.804, 0.774, 0.785], "by_temperature_w_per_m_k": {"100 K": 0.465, "150 K": 0.595, "200 K": 0.685, "250 K": 0.746, "300 K": 0.787, "400 K": 0.837, "500 K": 0.863, "600 K": 0.879}}, "dielectric_response": {"method": "Perturbation theory in r²SCAN+rVV10 by our DFT code, on a shifted 2×2×2 mesh, with the ions' part from the harmonic modes at Γ. One soft mode can dominate that part in a cell.", "known_error": "These weren't themselves checked against measurements. In 356 oxide cells both constants were a median 2% above those of a method in VASP, whose static constant erred by about 25% against measured oxides. That one was 1.6 to 1.8 times too high for five of nine films with much La or Zr, and only 0.4 to 0.6 of the four highest measured constants, those of Nb₂O₅, SrTa₂O₆, LaLuO₃ and a bismuth borate.", "electronic_dielectric_constant": 4.59, "static_dielectric_constant": 16.2, "mean_born_charges_e": {"In": 3.25, "O": -2.15, "Zn": 2.11}}, "notes_on_the_results": {"remarks": ["3 of the 6 melts showed Bragg peaks at first, and ended amorphous only when cooled again, faster."]}, "run_times": ["r²SCAN+rVV10 relaxation, perturbation theory with a field and Allen–Feldman sums in our DFT code (99 atoms): 637 s on 16 vCPUs (AMD EPYC)."]}